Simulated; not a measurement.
{"formula": "SrZnF4", "space_group": "P2_1/c", "property": "Bader charges", "method": {"name": "r²SCAN, with Bader's analysis of the density", "program": "our DFT code", "known_error": "In our tests on over 100 crystals, our DFT code's and VASP's mean charges of an element differed by 0.01 e in the median, and by about 0.3 e at most, in perchlorates, where our DFT code's match a calculation with all the electrons."}, "notes": ["A Bader charge is not an oxidation state: in a salt it's usually smaller, and in an alloy it also counts how the atoms share the space.", "Our own script averages the atoms' charges, and gives any maximum of the density on a bond between two like atoms of a non-metal or metalloid to those atoms.", "The remaining notes are on the crystal's structure and ground state.", "The gap of a halide in r²SCAN is typically 25 to 35% too narrow, by our tests."], "caution": "The crystal's structure or ground state is in some doubt; see the notes after the results.", "structure": {"cell": {"a": 5.372, "b": 5.622, "c": 5.48, "beta": 94.97}, "sites": [["Sr", "2a", 0, 0, 0], ["Zn", "2d", 0.5, 0, 0.5], ["F", "4e", 0.1862, 0.1418, 0.3931], ["F", "4e", 0.3426, 0.7027, 0.2697]], "relaxed_in": "r²SCAN", "starting_structure": "a calculated one from the Alexandria database"}, "values": {"mean_charges_e": {"Sr": 1.73, "Zn": 1.51, "F": -0.81}, "mean_basin_volumes_Å3": {"Sr": 16.4, "Zn": 9.2, "F": 14.2}}, "ground_state": {"method": "r²SCAN", "program": "our DFT code", "energy_above_hull_meV_per_atom": 52, "magnetic_order": "none"}, "notes_on_the_results": {"notes": ["The remaining notes are on the crystal's structure and ground state.", "Another structure of this formula, one built by analogy with a form of BaZnF₄, in space group Cmc2_1, lies 37 meV per atom below the crystal.", "Another structure of this formula, a measured one (COD 1529059) in space group I4_1/a, lies 35 meV per atom below the crystal."]}, "run_times": {"this_property": ["Our DFT code, r²SCAN single point with Bader charges (12 atoms, 224 k-points): 14 s on 4 vCPUs (AMD EPYC)."]}}